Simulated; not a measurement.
{"formula": "La4GaSbN", "space_group": "Cmcm", "property": "optical response and colour of a metal", "method": {"name": "r²SCAN+rVV10", "program": "dft", "known_error": "In our tests on 21 metals, its reflectance near 633 nm missed the measured one by 4 percentage points in the median, but by 19 to 28 in copper, TiN and AuAl₂, and in an earlier test by 38 in VN."}, "notes": ["The spectrum is that of independent particles, without local fields or spin–orbit coupling. The free electrons' damping isn't calculated, but taken as 0.1 eV. The transitions between bands are smeared by 0.1 eV, and their lifetimes, which would smooth peaks and dips, are left out.", "A reflectance is a flat surface's at normal incidence, and the colour is that of its mirror reflection in daylight. They and ε are means over polarisations. The film is free-standing and has that mean ε, and the sunlight is AM1.5G. The sphere is far smaller than the wavelength, and a value for a range is a mean over photon energy.", "r²SCAN+rVV10 misplaces the f levels of La, so the transitions from or to them are unreliable.", "The lowest plasmon is taken as the first energy at which ε₁ rises through zero with an ε₂ under 2, or under 5 if that zero is sharp. The strongest peak of energy loss can lie far higher. Over 8 eV ε₁ often grazes zero, so the plasmon can be many eV wide, and another zero could have counted. Its energy hasn't been tested against measurement."], "caution": "The crystal's structure or ground state is in some doubt; see the notes after the results.", "values": {"unscreened_plasma_energy_of_free_electrons_eV": 2.03, "least_unscreened_plasma_energy_over_polarisations_eV": 1.93, "polarisation_of_plasmon_and_onset": "along c", "lowest_plasmon_eV": 11.71, "interband_onset_eV": null, "reflectance_percent": {"450 nm": 37, "550 nm": 40, "633 nm": 42, "650 nm": 43}, "permittivity_at_633_nm": {"ε1": 1.7, "ε2": 12}, "interband_ε2": {"0.5 eV": 37, "0.75 eV": 31, "1 eV": 22, "1.25 eV": 19, "1.5 eV": 15, "2 eV": 12, "3 eV": 8.4, "5 eV": 7.9}, "colour_CIELAB": {"L*": 70, "a*": 0, "b*": 4, "C*": 4}, "sunlight_absorbed_by_an_opaque_piece_percent": 53, "daylight_through_a_10_nm_film_percent": 38, "width_of_hyperbolic_range_eV": 0.0, "absorption_of_a_small_sphere_in_water_um2_per_um3": {"400 to 700 nm": 20, "700 to 1350 nm": 8.0}, "mean_interband_ε2_from_800_to_2500_nm": 24}, "structure": {"cell": {"a": 6.962, "b": 16.434, "c": 6.996}, "sites": [["La", "4c", 0, 0.0778, 0.25], ["La", "4c", 0, 0.4132, 0.25], ["La", "8d", 0.25, 0.25, 0], ["Ga", "4c", 0, 0.8837, 0.25], ["Sb", "4c", 0, 0.6081, 0.25], ["N", "4c", 0, 0.2365, 0.25]], "relaxed_in": "r²SCAN+rVV10", "starting_structure": "a calculated one from the Alexandria database"}, "ground_state": {"method": "r²SCAN+rVV10", "program": "dft", "energy_above_hull_meV_per_atom": 70, "magnetic_order": "none"}, "notes_on_the_results": {"notes": ["The free electrons' plasma energy is 2.03 eV (1.9 along a, 2.0 along b and 2.2 along c). The plasmon is given for light polarised along c, where the crystal conducts best. That polarisation's ε₁ first rises through zero at 0.59 eV, but with an ε₂ of 39 that is too damped to count as a plasmon. The lowest zero that is sharp, or has little loss, is the plasmon at 11.71 eV.", "For light polarised along c, the ε₂ of the transitions between bands is already over 1 at 0.3 eV, the lowest energy that is looked at, so no onset is given. A clear window, in which it stays under 1 just above the plasmon, is looked for only where the plasmon lies under 5 eV.", "At 633 nm, depending on the polarisation, it reflects 41% along a, 45% along b and 41% along c, a contrast of 5 points by the unrounded values.", "The absorption of a small sphere of it in water has no strong, clear peak between 0.5 and 5 eV, but rises to 54 μm² per μm³ by 5 eV. The sphere's plasmon needs ε₁ near −3.5 and a small ε₂.", "From 4.66 eV to 6.10 eV, ε₁ is negative for one polarisation and positive for another, and that is the widest of several such stretches. But to count as hyperbolic it has to be larger in size than ε₂ in both, and no such range is 0.05 eV wide. Within that stretch it comes nearest at 5.08 eV, where ε is −1.7 + 7.5i along a, 2.4 + 8.1i along b and −1.0 + 7.9i along c.", "The remaining notes are on the crystal's structure and ground state.", "Started from a learned potential's guess instead, DFT relaxes the crystal into another form, with space group Cmcm and 28.89 Å³ per atom, which is 7 meV per atom lower, and which the energy above the hull doesn't count."]}, "run_times": {"this_property": ["r²SCAN+rVV10 single point with independent-particle optics (14 atoms, 160 k-points, 80-point k-mesh for the optics, 284 bands, k·p interpolation between the k-points): 71 s on 16 vCPUs (AMD EPYC)."]}}